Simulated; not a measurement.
{"formula": "ZrTiMoPd", "space_group": "F-43m", "property": "relaxed structure and formation energy", "method": {"name": "r²SCAN", "program": "dft", "known_error": "On alloys and other crystals with few anions or none in our tests, it missed measured formation enthalpies by 0.05 eV per atom and volumes by 1.5% on average. Its competing phases and elements may have used any of our builds. Put on one zero, their energies agreed within 0.13 meV per atom in nine of ten, but about one magnetic run in fifty ended in another state."}, "notes": ["A learned potential took the relaxation's first steps, and DFT finished it. No distortion of lower symmetry was looked for, except any that an order of spins or orbitals brings, so the crystal may be unstable against one.", "The hull is built from a list of measured and predicted phases of these elements, in the same method. Most of those were relaxed by a learned potential and then loosely by DFT, which in a few left the potential's cell as it was.", "In our tests the cohesive energies of 22 transition metals missed by 0.4 eV per atom on average, and a compound carries its elements' errors in proportion.", "The states at the Fermi level are averaged over about 0.1 eV.", "Our list of phases has no other structure of this formula, so none was compared."], "structure": {"cell": {"a": 6.463}, "sites": [["Zr", "4a", 0, 0, 0], ["Ti", "4b", 0.5, 0.5, 0.5], ["Mo", "4c", 0.25, 0.25, 0.25], ["Pd", "4d", 0.75, 0.75, 0.75]], "relaxed_in": "r²SCAN", "before_relaxation": {"source": "a calculated one from the Alexandria database", "space_group": "F-43m", "cell": {"a": 6.498}, "sites": [["Zr", "4a", 0, 0, 0], ["Ti", "4b", 0.5, 0.5, 0.5], ["Mo", "4c", 0.25, 0.25, 0.25], ["Pd", "4d", 0.75, 0.75, 0.75]]}}, "values": {"formation_energy_eV_per_atom": -0.337, "energy_above_hull_meV_per_atom": 81, "cohesive_energy_eV_per_atom": 5.36, "band_gap_eV": 0.0, "states_at_fermi_level_per_eV_per_atom": 0.44, "unenhanced_sommerfeld_coefficient_mJ_per_K2_per_mol_of_atoms": 1.03, "density_g_per_cm3": 8.4, "volume_Å3_per_atom": 16.87, "magnetic_order": "none", "dimensions_of_bonding": 3, "is_polar": false, "nearest_neighbours_Å": {"Ti–Mo": 2.8, "Zr–Mo": 2.8, "Zr–Pd": 2.8}, "neighbours": {"Zr": "4 Mo at 2.80 Å, 4 Pd at 2.80 Å and 6 Ti at 3.23 Å", "Ti": "4 Mo at 2.80 Å, 4 Pd at 2.80 Å and 6 Zr at 3.23 Å", "Mo": "4 Ti at 2.80 Å, 4 Zr at 2.80 Å and 6 Pd at 3.23 Å", "Pd": "4 Zr at 2.80 Å, 4 Ti at 2.80 Å and 6 Mo at 3.23 Å"}, "lowest_mixture_of_other_formulas": [{"formula": "Ti2MoPd", "space_group": "P4/mmm", "share_of_atoms": 0.5, "formation_energy_eV_per_atom": -0.43, "structure_is_from": "OQMD"}, {"formula": "Zr2MoPd", "space_group": "P4/mmm", "share_of_atoms": 0.5, "formation_energy_eV_per_atom": -0.408, "structure_is_from": "OQMD"}], "energy_above_that_mixture_meV_per_atom": 81}, "notes_on_the_results": {"notes": ["The formation energy is relative to ω-Zr (lower in r²SCAN than its usual form), ω-Ti (lower in r²SCAN than its usual form), bcc Mo and fcc Pd (ferromagnetic in r²SCAN, unlike the real metal; the moments lower that metal by about 10 meV per Pd atom).", "No lower state came from starting with parallel or opposed spins."]}, "run_times": {"relaxation_and_ground_state": ["The learned potential PET-MAD, first guess at the structure, which DFT may not use (4 atoms): 15 s on 4 vCPUs (AMD EPYC).", "r²SCAN single point, 7 runs: from 7 s (4 atoms, 5×5×5 k-mesh, spin-polarised) to 25 s (8 atoms, 256 k-points, spin-polarised, light settings) on 4 vCPUs (Intel Xeon), summing to 96 s.", "r²SCAN relaxation, 2 runs (4 atoms): 11 s (8×8×8 k-mesh, 4 steps) and 27 s (15×15×15 k-mesh, 5 steps) on 4 vCPUs (Intel Xeon).", "r²SCAN single point with band energies (4 atoms, 9×9×9 k-mesh, bands at 132 k-points): 17 s on 4 vCPUs (Intel Xeon).", "Together these used 11 vCPU-minutes."]}}